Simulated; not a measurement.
{"formula": "MgPdCm2O6", "space_group": "P2_1/c", "property": "electric field gradients and quadrupole couplings", "method": {"name": "r²SCAN", "program": "dft", "known_error": "In our tests on 74 crystals, none a known magnet or with a U, 83 quadrupole couplings lay typically 10% from the measured ones, but small ones can be far off, and in four salts with nearly degenerate d orbitals Fe's Mössbauer splittings were mostly 1.6 to 3 times too large."}, "notes": ["The gradients are for atoms at rest. Vzz is the tensor's principal value of largest size. A coupling is the size of eQVzz/h, for the isotope's tabulated quadrupole moment Q (Stone, IAEA, INDC(NDS)-0833, 2021). A site's number counts its element's sites in the structure's order.", "Spin–orbit coupling is left out, which can move the gradients at and beside Cm. In our tests it moved some heavy elements' by next to nothing, and Bi's in Bi₂Se₃ by over half.", "The gradients are those of the magnetic state, whose order, uneven filling of the orbitals or slight distortion can give a site a gradient or an asymmetry that the structure's symmetry forbids. Where it makes a site's atoms differ, the largest is given. An NQR line leaves out the hyperfine field of that order, which would split it.", "The remaining notes are on the crystal's structure and ground state.", "Nearly all the compounds of Cm from which the hull is built are copies of like elements' compounds, so a missing competing phase is likelier than usual.", "The gap in r²SCAN is typically 20 to 30% too narrow, by our tests.", "With spin–orbit coupling a gap in r²SCAN is usually too narrow, so it needn't be nearer the real one than the gap without.", "r²SCAN can choose the wrong magnetic order, or give one to a crystal that really has none."], "values": {"sites": {"Mg": {"Vzz_1e21_V_per_m2": -0.28, "asymmetry": 0.75, "Vzz_axis": "towards a neighbouring O", "isotope": "25Mg", "quadrupole_coupling_size_MHz": 1.37, "highest_NQR_line_MHz": 0.377}, "Pd": {"Vzz_1e21_V_per_m2": null}, "Cm": {"Vzz_1e21_V_per_m2": null}, "O1": {"Vzz_1e21_V_per_m2": 10.9, "asymmetry": 0.11, "isotope": "17O", "quadrupole_coupling_size_MHz": 6.75, "highest_NQR_line_MHz": 2.02}, "O2": {"Vzz_1e21_V_per_m2": 10.7, "asymmetry": 0.19, "isotope": "17O", "quadrupole_coupling_size_MHz": 6.65, "highest_NQR_line_MHz": 1.98}, "O3": {"Vzz_1e21_V_per_m2": 11.0, "asymmetry": 0.23, "isotope": "17O", "quadrupole_coupling_size_MHz": 6.83, "highest_NQR_line_MHz": 2.03}}}, "structure": {"cell": {"a": 5.43, "b": 5.673, "c": 9.475, "beta": 124.82}, "sites": [["Mg", "2a", 0, 0, 0], ["Pd", "2d", 0.5, 0, 0.5], ["Cm", "4e", 0.2654, 0.0614, 0.7494], ["O", "4e", 0.1537, 0.0306, 0.253], ["O", "4e", 0.2527, 0.6988, 0.0507], ["O", "4e", 0.3583, 0.2055, 0.0526]], "relaxed_in": "r²SCAN", "starting_structure": "a guess, made by putting other elements into another crystal's structure, with its cell estimated from like compounds, by learned potentials and a fit to DFT's volumes"}, "ground_state": {"method": "r²SCAN", "program": "dft", "energy_above_hull_meV_per_atom": 0, "magnetic_order": "antiferromagnetic"}, "notes_on_the_results": {"notes": ["In 10²¹ V/m², Vzz comes out as −0.95 (asymmetry 0.76) at Pd. That isn't given as a value, since it's what is left of large parts that cancel, on which our codes have disagreed.", "In 10²¹ V/m², Vzz comes out as −30.3 (asymmetry 0.13) at Cm. That isn't given as a value, since the f shell may be partly filled, and this calculation can't be relied on for which of its orbitals are filled."]}, "run_times": {"this_property": ["r²SCAN single point with electric field gradients (20 atoms, 168 k-points, spin-polarised): 1.9 min on 16 vCPUs (Intel Xeon)."]}}